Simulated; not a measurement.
{"formula": "WTeSe3I", "space_group": "P-1", "property": "relaxed structure and formation energy", "method": {"name": "r²SCAN+rVV10", "program": "our DFT code", "known_error": "On crystals of molecules or chains in our tests, it missed measured formation enthalpies by 0.07 eV per atom and volumes by 3% on average. Its competing phases and elements may have used any of our builds. Put on one zero, their energies agreed within 0.13 meV per atom in nine of ten, but about one magnetic run in fifty ended in another state."}, "notes": ["DFT took every step of the relaxation. No distortion of lower symmetry was looked for, except any that an order of spins or orbitals brings, so the crystal may be unstable against one.", "The values with spin–orbit coupling rest on a further run, with no atom moved. All the others leave it out. In our tests on six compounds, our DFT code and VASP differed by 0.01 eV per atom on average in the coupling's effect on the formation energy.", "The hull is built from a list of measured and predicted phases of these elements, in the same method. Most of those were relaxed by a learned potential and then loosely by DFT, which in a few left the potential's cell as it was.", "In our tests the cohesive energies of 22 transition metals missed by 0.4 eV per atom on average, and a compound carries its elements' errors in proportion.", "A label such as Se1 counts that element's sites, in the structure's order.", "Our list of phases has no other structure of this formula, so none was compared.", "Without spin–orbit coupling, a narrow gap in r²SCAN+rVV10 of a compound of Sb, Te, Hg or Tl can be too wide as well as too narrow."], "values": {"formation_energy_eV_per_atom": -0.291, "energy_above_hull_meV_per_atom": 47, "cohesive_energy_eV_per_atom": 3.7, "band_gap_eV": 0.8, "gap_is_direct": false, "least_direct_gap_eV": 1.1, "density_g_per_cm3": 6.61, "volume_Å3_per_atom": 28.28, "magnetic_order": "none", "formation_energy_with_spin_orbit_eV_per_atom": -0.276, "band_gap_with_spin_orbit_eV": 0.77, "least_direct_gap_with_spin_orbit_eV": 1.08, "dimensions_of_bonding": 1, "is_polar": false, "nearest_neighbours_Å": {"Se–Se": 2.46, "Te–Se": 2.54, "W–Se": 2.55, "Se–I": 3.04}, "neighbours": {"W": "6 Se (3 at 2.55, 1 at 2.56 and 2 at 2.65 Å), 1 W at 2.84 Å and 2 Te at 2.85 Å", "Te": "1 Se at 2.54 Å, 2 W at 2.85 Å and 1 I at 3.29 Å", "Se1": "1 Se at 2.46 Å and 2 W at 2.55 and 2.56 Å", "Se2": "1 Se at 2.46 Å, 2 W at 2.55 Å and 1 I at 3.04 Å", "Se3": "1 Te at 2.54 Å and 2 W at 2.65 Å", "I": "1 Se at 3.04 Å and 1 Te at 3.29 Å (Se–I–Te 87°)"}, "lowest_mixture_of_other_formulas": [{"formula": "WSe2", "space_group": "P6_3/mmc", "share_of_atoms": 0.5, "formation_energy_eV_per_atom": -0.614, "structure_is_from": "the Materials Project"}, {"formula": "TeI4", "space_group": "Pnma", "share_of_atoms": 0.208, "formation_energy_eV_per_atom": -0.13, "structure_is_from": "the Materials Project"}, {"formula": "TeSe2", "space_group": "C2", "share_of_atoms": 0.208, "formation_energy_eV_per_atom": -0.014, "structure_is_from": "the Materials Project"}, {"formula": "Te2Se", "space_group": "C2", "share_of_atoms": 0.083, "formation_energy_eV_per_atom": -0.019, "structure_is_from": "our own calculations"}], "energy_above_that_mixture_meV_per_atom": 47}, "structure": {"cell": {"a": 6.498, "b": 7.234, "c": 8.454, "alpha": 112.52, "beta": 103.14, "gamma": 101.26}, "sites": [["W", "2i", 0.2182, 0.0005, 0.4993], ["Te", "2i", 0.3884, 0.8815, 0.2053], ["Se", "2i", 0.0134, 0.8351, 0.6612], ["Se", "2i", 0.122, 0.3289, 0.6731], ["Se", "2i", 0.4542, 0.7494, 0.5334], ["I", "2i", 0.2411, 0.3672, 0.0564]], "relaxed_in": "r²SCAN+rVV10", "before_relaxation": {"source": "a calculated one from the Open Quantum Materials Database", "space_group": "P-1", "cell": {"a": 6.551, "b": 8.158, "c": 8.499, "alpha": 115.78, "beta": 103.89, "gamma": 98.71}, "sites": [["W", "2i", 0.2186, 0.0001, 0.4998], ["Te", "2i", 0.378, 0.8545, 0.1955], ["Se", "2i", 0.0341, 0.8801, 0.6804], ["Se", "2i", 0.1087, 0.303, 0.666], ["Se", "2i", 0.4774, 0.7925, 0.5538], ["I", "2i", 0.2533, 0.3975, 0.0715]]}}, "notes_on_the_results": {"notes": ["Through its 6 Se, W shares a face with 1 W, and an edge with 1 W. That count leaves out Te and I.", "The strongest bonds, judged by their lengths, form chains, and the shortest contact between those is Te–I at 3.29 Å.", "The formation energy is relative to bcc W, trigonal Te, trigonal Se and solid I₂.", "No moments survive from a start with parallel spins.", "The band gap is indirect, from the zone-boundary point k = (0, 0.5, −0.5) to a point near k = (−0.33, 0.57, 0.1). The least direct gap lies at a point near k = (−0.26, 0.56, 0.07). Here k is in the reciprocal axes of the conventional cell."]}, "run_times": {"relaxation_and_ground_state": ["The learned potential PET-MAD, first guess at the structure, which DFT may not use (12 atoms): 12 s on 4 vCPUs (Intel Xeon).", "Our DFT code, r²SCAN+rVV10 single point, 3 runs (12 atoms): from 13 s to 22 s (both of those: 36 k-points, spin-polarised) on 16 vCPUs (Intel Xeon), summing to 53 s.", "Our DFT code, r²SCAN+rVV10 single point (12 atoms, 45 k-points): 26 s on 4 vCPUs (Intel Xeon).", "Our DFT code, r²SCAN+rVV10 relaxation, 6 runs (12 atoms): from 17 s (36 k-points, 4 steps) to 42 s (36 k-points, 11 steps) on 16 vCPUs (Intel Xeon), summing to 2.5 min.", "Our DFT code, r²SCAN+rVV10 single point with band energies, 3 runs (12 atoms, 80 k-points): from 25 s (bands at 216 k-points) to 33 s (bands at 80 k-points) on 16 vCPUs (Intel Xeon), summing to 83 s.", "Our DFT code, r²SCAN+rVV10+SOC single point with band energies (12 atoms, 45 k-points, bands at 15 k-points): 35 s on 16 vCPUs (Intel Xeon).", "Together these used 88 vCPU-minutes."]}}